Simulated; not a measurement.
{"material": "amorphous Ge₂Ta₂O₉ on GaN", "family": "amorphous insulators on GaN and silicon carbide", "design": {"channel": "GaN", "host": "Ge", "guest": "Ta", "share": 0.5, "nitrogen": 0}, "what": "one periodic stack of amorphous Ge₂Ta₂O₉ and GaN(0001), with two interfaces", "formula": "Ga120Ta16Ge16H18N120O81", "method": "Quenched from the melt with the learned potential PET-MAD, and partly relaxed in r²SCAN with the channel's inner planes held. The barriers use this stack's line-up, HSE06 edges for the channel, and dielectric-dependent PBE0 edges for the vibrating glass. The channel is two mirrored halves, whose backs are capped with hydrogen and face each other across a gap.", "check_against_measurements": {"summary": "Barriers for holes were compared with 18 photoemission values from three groups, mostly of simple oxides on GaN. A change of insulator within one group's values was 0.63 eV off, against 1.03 eV for predicting no change, but among the metal oxides alone it was hardly better than predicting no change. Barriers for electrons failed the same check (1.6 eV off, no better than no change), and oxynitrides, the interface's own dipole and the other properties are unchecked.", "properties": {"barrier for holes": {"bar": "missed, with an error in a change of 0.63 eV, where 0.5 was allowed and predicting no change gives 1.03", "least_change_taken_as_resolved": "0.65 eV"}}, "failed": {"barrier for electrons": "an error in a change of 1.63 eV, against a bar of 0.50 and 1.60 for predicting no change"}}, "known_limit": "Against 12 measured cases on GaN and SiC, ten of this method's conduction edges were within about 0.8 eV, as often high as low. MgO's was about 3 eV too low, and that of an oxide of Al and Ti 1.5 eV too high. So a change in the barrier for electrons between insulators was no better than predicting none.", "caveats": ["By our own rule, a cell is partly crystallised if its cations' strongest Bragg peak is over half a perfect crystal's. Glassy ones have 0.15 to 0.4 of it, and some lie between.", "The hybrid's gaps of these glasses can miss those of real films by about 2 eV either way. Silica's is 9.9 eV against a measured 8.9 (Afanas'ev and Stesmans, 2000), and MgO's barriers on GaN are 2.3 eV for holes and 0.1 for electrons, against a measured 1.2 and 2.8 (Supardan and colleagues, 2019)."], "against_photoemission": "This very pair wasn't compared. In the check's Ta₂O₅ on GaN, the insulator's conduction edge over the channel's valence edge is 0.78 eV above one group's measured value, and the barrier for holes is 0.44 eV above one group's measured value. This design may miss by another amount.", "quench_ps": 13.8, "partly_crystallised": false, "strongest_bragg_peak_of_the_cations": 0.217, "barriers_ev": {"electrons": 2.035, "holes": 1.27}, "r2scan_gap_at_one_k_point_ev": 2.062, "largest_force_left_ev_angstrom": 0.131, "structure_from_learned_potential": {"lattice_angstrom": [[9.567, 5.524, 0.0], [-9.567, 5.524, 0.0], [0.0, 0.0, 46.526]], "sites_fractional": [["Ga", 0.0056, 0.5051, 0.6006], ["Ga", 0.169, 0.8348, 0.6036], ["Ga", 0.9959, 0.0007, 0.6008], ["Ga", 0.1641, 0.3415, 0.6055], ["Ga", 0.3376, 0.6677, 0.6038], ["Ga", 0.3295, 0.1681, 0.605], ["Ga", 0.5037, 0.5049, 0.6061], ["Ga", 0.6677, 0.837, 0.6031], ["Ga", 0.5068, 0.0069, 0.6037], ["Ga", 0.672, 0.3411, 0.6042], ["Ga", 0.8358, 0.6692, 0.5958], ["Ga", 0.8377, 0.1725, 0.5983], ["N", 0.1741, 0.6726, 0.5892], ["N", 0.3365, 0.0044, 0.5907], ["N", 0.1644, 0.1726, 0.5904], ["N", 0.3364, 0.5001, 0.5902], ["N", 0.5006, 0.8364, 0.5896], ["N", 0.4998, 0.3355, 0.5919], ["N", 0.6686, 0.67, 0.5894], ["N", 0.8302, 0.999, 0.5876], ["N", 0.6702, 0.1755, 0.5887], ["N", 0.8376, 0.5041, 0.5875], ["N", 0.0035, 0.8357, 0.5879], ["N", 0.0051, 0.3409, 0.587], ["Ga", 0.1685, 0.668, 0.5473], ["Ga", 0.3342, 0.001, 0.5481], ["Ga", 0.1672, 0.169, 0.548], ["Ga", 0.3334, 0.4995, 0.5482], ["Ga", 0.4994, 0.8336, 0.5476], ["Ga", 0.4996, 0.3337, 0.5487], ["Ga", 0.6647, 0.6667, 0.5468], ["Ga", 0.8324, 0.9988, 0.5463], ["Ga", 0.6664, 0.1678, 0.547], ["Ga", 0.8337, 0.4987, 0.5459], ["Ga", 0.0021, 0.8346, 0.546], ["Ga", 0.0021, 0.3347, 0.5461], ["N", 0.0, 0.5, 0.5335], ["N", 0.1667, 0.8333, 0.5335], ["N", 0.0, 0.0, 0.5335], ["N", 0.1667, 0.3333, 0.5335], ["N", 0.3333, 0.6667, 0.5335], ["N", 0.3333, 0.1667, 0.5335], ["N", 0.5, 0.5, 0.5335], ["N", 0.6667, 0.8333, 0.5335], ["N", 0.5, 0.0, 0.5335], ["N", 0.6667, 0.3333, 0.5335], ["N", 0.8333, 0.6667, 0.5335], ["N", 0.8333, 0.1667, 0.5335], ["Ga", 0.0, 0.5, 0.4914], ["Ga", 0.1667, 0.8333, 0.4914], ["Ga", 0.0, 0.0, 0.4914], ["Ga", 0.1667, 0.3333, 0.4914], ["Ga", 0.3333, 0.6667, 0.4914], ["Ga", 0.3333, 0.1667, 0.4914], ["Ga", 0.5, 0.5, 0.4914], ["Ga", 0.6667, 0.8333, 0.4914], ["Ga", 0.5, 0.0, 0.4914], ["Ga", 0.6667, 0.3333, 0.4914], ["Ga", 0.8333, 0.6667, 0.4914], ["Ga", 0.8333, 0.1667, 0.4914], ["N", 0.1667, 0.6667, 0.4777], ["N", 0.3333, 1.0, 0.4777], ["N", 0.1667, 0.1667, 0.4777], ["N", 0.3333, 0.5, 0.4777], ["N", 0.5, 0.8333, 0.4777], ["N", 0.5, 0.3333, 0.4777], ["N", 0.6667, 0.6667, 0.4777], ["N", 0.8333, 1.0, 0.4777], ["N", 0.6667, 0.1667, 0.4777], ["N", 0.8333, 0.5, 0.4777], ["N", 0.0, 0.8333, 0.4777], ["N", 1.0, 0.3333, 0.4777], ["Ga", 0.1667, 0.6667, 0.4356], ["Ga", 0.3333, 1.0, 0.4356], ["Ga", 0.1667, 0.1667, 0.4356], ["Ga", 0.3333, 0.5, 0.4356], ["Ga", 0.5, 0.8333, 0.4356], ["Ga", 0.5, 0.3333, 0.4356], ["Ga", 0.6667, 0.6667, 0.4356], ["Ga", 0.8333, 1.0, 0.4356], ["Ga", 0.6667, 0.1667, 0.4356], ["Ga", 0.8333, 0.5, 0.4356], ["Ga", 0.0, 0.8333, 0.4356], ["Ga", 1.0, 0.3333, 0.4356], ["N", 0.0, 0.5, 0.4218], ["N", 0.1667, 0.8333, 0.4218], ["N", 0.0, 0.0, 0.4218], ["N", 0.1667, 0.3333, 0.4218], ["N", 0.3333, 0.6667, 0.4218], ["N", 0.3333, 0.1667, 0.4218], ["N", 0.5, 0.5, 0.4218], ["N", 0.6667, 0.8333, 0.4218], ["N", 0.5, 0.0, 0.4218], ["N", 0.6667, 0.3333, 0.4218], ["N", 0.8333, 0.6667, 0.4218], ["N", 0.8333, 0.1667, 0.4218], ["Ga", 0.0, 0.5, 0.3798], ["Ga", 0.1667, 0.8333, 0.3798], ["Ga", 0.0, 0.0, 0.3798], ["Ga", 0.1667, 0.3333, 0.3798], ["Ga", 0.3333, 0.6667, 0.3798], ["Ga", 0.3333, 0.1667, 0.3798], ["Ga", 0.5, 0.5, 0.3798], ["Ga", 0.6667, 0.8333, 0.3798], ["Ga", 0.5, 0.0, 0.3798], ["Ga", 0.6667, 0.3333, 0.3798], ["Ga", 0.8333, 0.6667, 0.3798], ["Ga", 0.8333, 0.1667, 0.3798], ["N", 0.1667, 0.6667, 0.366], ["N", 0.3333, 1.0, 0.366], ["N", 0.1667, 0.1667, 0.366], ["N", 0.3333, 0.5, 0.366], ["N", 0.5, 0.8333, 0.366], ["N", 0.5, 0.3333, 0.366], ["N", 0.6667, 0.6667, 0.366], ["N", 0.8333, 1.0, 0.366], ["N", 0.6667, 0.1667, 0.366], ["N", 0.8333, 0.5, 0.366], ["N", 0.0, 0.8333, 0.366], ["N", 1.0, 0.3333, 0.366], ["H", 0.3333, 1.0, 0.3441], ["H", 0.1667, 0.1667, 0.3441], ["H", 0.3333, 0.5, 0.3441], ["H", 0.5, 0.8333, 0.3441], ["H", 0.6667, 0.6667, 0.3441], ["H", 0.6667, 0.1667, 0.3441], ["H", 0.8333, 0.5, 0.3441], ["H", 0.0, 0.8333, 0.3441], ["H", 1.0, 0.3333, 0.3441], ["Ga", 0.9976, 0.4968, 0.9985], ["Ga", 0.1573, 0.8295, 0.9981], ["Ga", 0.9947, 0.998, 0.9998], ["Ga", 0.1554, 0.3236, 0.9991], ["Ga", 0.3288, 0.6619, 0.0004], ["Ga", 0.3318, 0.1623, 0.9973], ["Ga", 0.4957, 0.4968, 0.9996], ["Ga", 0.6611, 0.8312, 0.9993], ["Ga", 0.496, 0.9953, 0.0011], ["Ga", 0.6631, 0.3298, 0.0016], ["Ga", 0.8281, 0.6641, 0.0025], ["Ga", 0.8243, 0.1694, 0.0051], ["N", 0.1626, 0.6652, 0.0124], ["N", 0.326, 0.9945, 0.0124], ["N", 0.1655, 0.1624, 0.0125], ["N", 0.3253, 0.491, 0.0128], ["N", 0.4946, 0.8284, 0.0144], ["N", 0.4936, 0.33, 0.0134], ["N", 0.6607, 0.6646, 0.0141], ["N", 0.8274, 0.9998, 0.0134], ["N", 0.6544, 0.1632, 0.0166], ["N", 0.833, 0.4979, 0.0137], ["N", 0.9947, 0.8315, 0.0146], ["N", 0.9986, 0.3346, 0.0152], ["Ga", 0.1661, 0.6669, 0.0549], ["Ga", 0.332, 0.9995, 0.0548], ["Ga", 0.1673, 0.1663, 0.0549], ["Ga", 0.3322, 0.4983, 0.0552], ["Ga", 0.4996, 0.8329, 0.0559], ["Ga", 0.4983, 0.3325, 0.0554], ["Ga", 0.6655, 0.6665, 0.0559], ["Ga", 0.8327, 0.999, 0.0558], ["Ga", 0.6644, 0.1663, 0.0573], ["Ga", 0.8342, 0.4996, 0.0558], ["Ga", 0.0003, 0.8335, 0.0559], ["Ga", 0.0015, 0.335, 0.0564], ["N", 0.0, 0.5, 0.0696], ["N", 0.1667, 0.8333, 0.0696], ["N", 0.0, 0.0, 0.0696], ["N", 0.1667, 0.3333, 0.0696], ["N", 0.3333, 0.6667, 0.0696], ["N", 0.3333, 0.1667, 0.0696], ["N", 0.5, 0.5, 0.0696], ["N", 0.6667, 0.8333, 0.0696], ["N", 0.5, 0.0, 0.0696], ["N", 0.6667, 0.3333, 0.0696], ["N", 0.8333, 0.6667, 0.0696], ["N", 0.8333, 0.1667, 0.0696], ["Ga", 0.0, 0.5, 0.1116], ["Ga", 0.1667, 0.8333, 0.1116], ["Ga", 0.0, 0.0, 0.1116], ["Ga", 0.1667, 0.3333, 0.1116], ["Ga", 0.3333, 0.6667, 0.1116], ["Ga", 0.3333, 0.1667, 0.1116], ["Ga", 0.5, 0.5, 0.1116], ["Ga", 0.6667, 0.8333, 0.1116], ["Ga", 0.5, 0.0, 0.1116], ["Ga", 0.6667, 0.3333, 0.1116], ["Ga", 0.8333, 0.6667, 0.1116], ["Ga", 0.8333, 0.1667, 0.1116], ["N", 0.1667, 0.6667, 0.1254], ["N", 0.3333, 1.0, 0.1254], ["N", 0.1667, 0.1667, 0.1254], ["N", 0.3333, 0.5, 0.1254], ["N", 0.5, 0.8333, 0.1254], ["N", 0.5, 0.3333, 0.1254], ["N", 0.6667, 0.6667, 0.1254], ["N", 0.8333, 1.0, 0.1254], ["N", 0.6667, 0.1667, 0.1254], ["N", 0.8333, 0.5, 0.1254], ["N", 0.0, 0.8333, 0.1254], ["N", 1.0, 0.3333, 0.1254], ["Ga", 0.1667, 0.6667, 0.1675], ["Ga", 0.3333, 1.0, 0.1675], ["Ga", 0.1667, 0.1667, 0.1675], ["Ga", 0.3333, 0.5, 0.1675], ["Ga", 0.5, 0.8333, 0.1675], ["Ga", 0.5, 0.3333, 0.1675], ["Ga", 0.6667, 0.6667, 0.1675], ["Ga", 0.8333, 1.0, 0.1675], ["Ga", 0.6667, 0.1667, 0.1675], ["Ga", 0.8333, 0.5, 0.1675], ["Ga", 0.0, 0.8333, 0.1675], ["Ga", 1.0, 0.3333, 0.1675], ["N", 0.0, 0.5, 0.1812], ["N", 0.1667, 0.8333, 0.1812], ["N", 0.0, 0.0, 0.1812], ["N", 0.1667, 0.3333, 0.1812], ["N", 0.3333, 0.6667, 0.1812], ["N", 0.3333, 0.1667, 0.1812], ["N", 0.5, 0.5, 0.1812], ["N", 0.6667, 0.8333, 0.1812], ["N", 0.5, 0.0, 0.1812], ["N", 0.6667, 0.3333, 0.1812], ["N", 0.8333, 0.6667, 0.1812], ["N", 0.8333, 0.1667, 0.1812], ["Ga", 0.0, 0.5, 0.2233], ["Ga", 0.1667, 0.8333, 0.2233], ["Ga", 0.0, 0.0, 0.2233], ["Ga", 0.1667, 0.3333, 0.2233], ["Ga", 0.3333, 0.6667, 0.2233], ["Ga", 0.3333, 0.1667, 0.2233], ["Ga", 0.5, 0.5, 0.2233], ["Ga", 0.6667, 0.8333, 0.2233], ["Ga", 0.5, 0.0, 0.2233], ["Ga", 0.6667, 0.3333, 0.2233], ["Ga", 0.8333, 0.6667, 0.2233], ["Ga", 0.8333, 0.1667, 0.2233], ["N", 0.1667, 0.6667, 0.237], ["N", 0.3333, 1.0, 0.237], ["N", 0.1667, 0.1667, 0.237], ["N", 0.3333, 0.5, 0.237], ["N", 0.5, 0.8333, 0.237], ["N", 0.5, 0.3333, 0.237], ["N", 0.6667, 0.6667, 0.237], ["N", 0.8333, 1.0, 0.237], ["N", 0.6667, 0.1667, 0.237], ["N", 0.8333, 0.5, 0.237], ["N", 0.0, 0.8333, 0.237], ["N", 1.0, 0.3333, 0.237], ["H", 0.3333, 1.0, 0.259], ["H", 0.1667, 0.1667, 0.259], ["H", 0.3333, 0.5, 0.259], ["H", 0.5, 0.8333, 0.259], ["H", 0.6667, 0.6667, 0.259], ["H", 0.6667, 0.1667, 0.259], ["H", 0.8333, 0.5, 0.259], ["H", 0.0, 0.8333, 0.259], ["H", 1.0, 0.3333, 0.259], ["O", 0.1149, 0.8181, 0.847], ["Ta", 0.4892, 0.6672, 0.9383], ["O", 0.5372, 0.3665, 0.9126], ["O", 0.8388, 0.5138, 0.7545], ["Ta", 0.683, 0.5046, 0.9369], ["O", 0.8228, 0.6719, 0.962], ["O", 0.5187, 0.523, 0.9591], ["Ge", 0.0367, 0.0964, 0.8014], ["O", 0.5354, 0.5558, 0.6442], ["O", 0.8625, 0.7871, 0.745], ["O", 0.653, 0.6534, 0.9156], ["O", 0.912, 0.6313, 0.6769], ["Ge", 0.7245, 0.8064, 0.7337], ["O", 0.9154, 0.2191, 0.853], ["Ta", 0.2726, 0.9765, 0.8595], ["O", 0.83, 0.6828, 0.8565], ["O", 0.7844, 0.2342, 0.7524], ["Ta", 0.4263, 0.7346, 0.774], ["O", 0.7923, 0.9871, 0.7325], ["O", 0.9763, 0.958, 0.6393], ["O", 0.2085, 0.4938, 0.8438], ["O", 0.9705, 0.3654, 0.9093], ["Ta", 0.9477, 0.2287, 0.6721], ["Ta", 0.4143, 0.6104, 0.8492], ["O", 0.9543, 0.3881, 0.7966], ["O", 0.9379, 0.9844, 0.8298], ["O", 0.5735, 0.1321, 0.9128], ["Ge", 0.6245, 0.9659, 0.6636], ["O", 0.0957, 0.7595, 0.7406], ["O", 0.2864, 0.5307, 0.7538], ["O", 0.1223, 0.9036, 0.6923], ["Ge", 0.0074, 0.5315, 0.9226], ["O", 0.8525, 0.3318, 0.6804], ["O", 0.3244, 0.2978, 0.7355], ["O", 0.4382, 0.6431, 0.8101], ["Ta", 0.5242, 0.6714, 0.6727], ["O", 0.5072, 0.8457, 0.9161], ["O", 0.3706, 0.7509, 0.8595], ["O", 0.8466, 0.529, 0.9176], ["O", 0.0488, 0.255, 0.741], ["Ge", 0.572, 0.0291, 0.8182], ["O", 0.156, 0.0932, 0.7783], ["O", 0.3723, 0.6072, 0.9034], ["O", 0.0673, 0.1461, 0.6838], ["O", 0.1141, 0.8103, 0.9589], ["O", 0.5769, 0.727, 0.755], ["Ge", 0.8724, 0.1418, 0.7525], ["Ge", 0.0956, 0.7477, 0.6752], ["O", 0.6672, 0.7163, 0.6998], ["Ge", 0.8598, 0.4683, 0.6609], ["O", 0.3499, 0.1615, 0.9573], ["Ge", 0.9747, 0.8287, 0.9466], ["Ta", 0.9353, 0.6462, 0.8304], ["O", 0.9337, 0.8136, 0.9103], ["O", 0.6304, 0.819, 0.9601], ["O", 0.284, 0.1463, 0.6439], ["O", 0.101, 0.4002, 0.6954], ["Ta", 0.7536, 0.3504, 0.7798], ["O", 0.014, 0.5187, 0.6398], ["Ge", 0.2953, 0.2857, 0.8318], ["Ge", 0.2073, 0.5309, 0.6674], ["O", 0.3946, 0.4224, 0.8542], ["Ta", 0.4321, 0.1759, 0.9214], ["O", 0.3907, 0.31, 0.8001], ["Ge", 0.3314, 0.7529, 0.8961], ["Ge", 0.9365, 0.6934, 0.7589], ["O", 0.6693, 0.2027, 0.8085], ["Ta", 0.3639, 0.206, 0.7664], ["O", 0.6505, 0.8381, 0.6428], ["O", 0.6047, 0.704, 0.863], ["O", 0.9725, 0.9713, 0.961], ["O", 0.0853, 0.2661, 0.9614], ["O", 0.5066, 0.8304, 0.6852], ["O", 0.7088, 0.4112, 0.6408], ["O", 0.1463, 0.3706, 0.645], ["O", 0.9836, 0.7465, 0.7948], ["O", 0.2611, 0.7477, 0.7883], ["O", 0.7852, 0.0739, 0.9275], ["Ta", 0.2233, 0.3948, 0.7274], ["O", 0.2344, 0.1122, 0.8407], ["O", 0.1326, 0.2677, 0.8179], ["O", 0.3528, 0.5318, 0.692], ["O", 0.806, 0.235, 0.9695], ["O", 0.66, 0.3733, 0.9634], ["O", 0.8914, 0.1783, 0.6351], ["O", 0.3421, 0.6401, 0.9614], ["O", 0.5097, 0.0087, 0.9623], ["Ta", 0.7736, 0.7662, 0.8847], ["O", 0.5439, 0.9187, 0.7893], ["O", 0.5573, 0.0438, 0.6417], ["O", 0.8294, 0.9548, 0.8811], ["O", 0.4201, 0.0114, 0.8347], ["O", 0.3817, 0.8098, 0.7402], ["O", 0.3466, 0.6485, 0.6433], ["O", 0.5638, 0.2914, 0.765], ["O", 0.8889, 0.0944, 0.7871], ["O", 0.6588, 0.9795, 0.8427], ["O", 0.7887, 0.4926, 0.8104], ["Ge", 0.834, 0.0387, 0.8491], ["O", 0.3237, 0.9109, 0.8934], ["Ta", 0.0249, 0.3871, 0.8325], ["Ta", 0.9308, 0.249, 0.942], ["Ta", 0.1227, 0.0316, 0.6648], ["O", 0.1501, 0.6627, 0.9063], ["O", 0.1873, 0.6657, 0.6849], ["O", 0.9817, 0.5207, 0.8481], ["O", 0.7772, 0.0682, 0.683], ["Ge", 0.6053, 0.0125, 0.9326], ["O", 0.334, 0.0239, 0.7597], ["Ge", 0.2579, 0.8404, 0.7575], ["O", 0.3033, 0.118, 0.8924], ["O", 0.0138, 0.4789, 0.9585], ["O", 0.1502, 0.8451, 0.6423]]}, "structure_after_r2scan": {"lattice_angstrom": [[9.567, 5.524, 0.0], [-9.567, 5.524, 0.0], [0.0, 0.0, 46.526]], "sites_fractional": [["Ga", 0.0052, 0.5061, 0.6001], ["Ga", 0.1699, 0.8341, 0.6038], ["Ga", 0.9971, 0.0013, 0.6015], ["Ga", 0.1641, 0.3421, 0.6055], ["Ga", 0.3388, 0.6676, 0.6044], ["Ga", 0.3309, 0.1681, 0.6049], ["Ga", 0.5046, 0.5048, 0.6055], ["Ga", 0.669, 0.8369, 0.6028], ["Ga", 0.5083, 0.0061, 0.6044], ["Ga", 0.6723, 0.341, 0.6044], ["Ga", 0.8367, 0.6702, 0.596], ["Ga", 0.8393, 0.1725, 0.5991], ["N", 0.176, 0.673, 0.5892], ["N", 0.338, 0.0041, 0.5909], ["N", 0.1653, 0.1729, 0.5906], ["N", 0.3367, 0.5002, 0.5902], ["N", 0.5017, 0.836, 0.5898], ["N", 0.5007, 0.3353, 0.5916], ["N", 0.6693, 0.6705, 0.589], ["N", 0.832, 0.9994, 0.5877], ["N", 0.6713, 0.1749, 0.5892], ["N", 0.8362, 0.5041, 0.5874], ["N", 0.005, 0.8365, 0.5881], ["N", 0.0052, 0.3415, 0.5871], ["Ga", 0.1692, 0.6683, 0.5474], ["Ga", 0.3346, 0.001, 0.5483], ["Ga", 0.1671, 0.169, 0.5482], ["Ga", 0.3332, 0.4995, 0.5482], ["Ga", 0.4994, 0.8336, 0.5478], ["Ga", 0.4998, 0.3336, 0.5486], ["Ga", 0.6651, 0.6669, 0.5467], ["Ga", 0.8328, 0.9991, 0.5465], ["Ga", 0.6666, 0.1677, 0.5473], ["Ga", 0.8333, 0.4988, 0.5459], ["Ga", 0.0023, 0.8349, 0.5463], ["Ga", 0.002, 0.3346, 0.5463], ["N", 0.0, 0.5, 0.5335], ["N", 0.1667, 0.8333, 0.5335], ["N", 0.0, 0.0, 0.5335], ["N", 0.1667, 0.3333, 0.5335], ["N", 0.3333, 0.6667, 0.5335], ["N", 0.3333, 0.1667, 0.5335], ["N", 0.5, 0.5, 0.5335], ["N", 0.6667, 0.8333, 0.5335], ["N", 0.5, 0.0, 0.5335], ["N", 0.6667, 0.3333, 0.5335], ["N", 0.8333, 0.6667, 0.5335], ["N", 0.8333, 0.1667, 0.5335], ["Ga", 0.0, 0.5, 0.4914], ["Ga", 0.1667, 0.8333, 0.4914], ["Ga", 0.0, 0.0, 0.4914], ["Ga", 0.1667, 0.3333, 0.4914], ["Ga", 0.3333, 0.6667, 0.4914], ["Ga", 0.3333, 0.1667, 0.4914], ["Ga", 0.5, 0.5, 0.4914], ["Ga", 0.6667, 0.8333, 0.4914], ["Ga", 0.5, 0.0, 0.4914], ["Ga", 0.6667, 0.3333, 0.4914], ["Ga", 0.8333, 0.6667, 0.4914], ["Ga", 0.8333, 0.1667, 0.4914], ["N", 0.1667, 0.6667, 0.4777], ["N", 0.3333, 1.0, 0.4777], ["N", 0.1667, 0.1667, 0.4777], ["N", 0.3333, 0.5, 0.4777], ["N", 0.5, 0.8333, 0.4777], ["N", 0.5, 0.3333, 0.4777], ["N", 0.6667, 0.6667, 0.4777], ["N", 0.8333, 1.0, 0.4777], ["N", 0.6667, 0.1667, 0.4777], ["N", 0.8333, 0.5, 0.4777], ["N", 0.0, 0.8333, 0.4777], ["N", 1.0, 0.3333, 0.4777], ["Ga", 0.1667, 0.6667, 0.4356], ["Ga", 0.3333, 1.0, 0.4356], ["Ga", 0.1667, 0.1667, 0.4356], ["Ga", 0.3333, 0.5, 0.4356], ["Ga", 0.5, 0.8333, 0.4356], ["Ga", 0.5, 0.3333, 0.4356], ["Ga", 0.6667, 0.6667, 0.4356], ["Ga", 0.8333, 1.0, 0.4356], ["Ga", 0.6667, 0.1667, 0.4356], ["Ga", 0.8333, 0.5, 0.4356], ["Ga", 0.0, 0.8333, 0.4356], ["Ga", 1.0, 0.3333, 0.4356], ["N", 0.0, 0.5, 0.4218], ["N", 0.1667, 0.8333, 0.4218], ["N", 0.0, 0.0, 0.4218], ["N", 0.1667, 0.3333, 0.4218], ["N", 0.3333, 0.6667, 0.4218], ["N", 0.3333, 0.1667, 0.4218], ["N", 0.5, 0.5, 0.4218], ["N", 0.6667, 0.8333, 0.4218], ["N", 0.5, 0.0, 0.4218], ["N", 0.6667, 0.3333, 0.4218], ["N", 0.8333, 0.6667, 0.4218], ["N", 0.8333, 0.1667, 0.4218], ["Ga", 0.0, 0.5, 0.3798], ["Ga", 0.1667, 0.8333, 0.3798], ["Ga", 0.0, 0.0, 0.3798], ["Ga", 0.1667, 0.3333, 0.3798], ["Ga", 0.3333, 0.6667, 0.3798], ["Ga", 0.3333, 0.1667, 0.3798], ["Ga", 0.5, 0.5, 0.3798], ["Ga", 0.6667, 0.8333, 0.3798], ["Ga", 0.5, 0.0, 0.3798], ["Ga", 0.6667, 0.3333, 0.3798], ["Ga", 0.8333, 0.6667, 0.3798], ["Ga", 0.8333, 0.1667, 0.3798], ["N", 0.1667, 0.6667, 0.366], ["N", 0.3333, 1.0, 0.366], ["N", 0.1667, 0.1667, 0.366], ["N", 0.3333, 0.5, 0.366], ["N", 0.5, 0.8333, 0.366], ["N", 0.5, 0.3333, 0.366], ["N", 0.6667, 0.6667, 0.366], ["N", 0.8333, 1.0, 0.366], ["N", 0.6667, 0.1667, 0.366], ["N", 0.8333, 0.5, 0.366], ["N", 0.0, 0.8333, 0.366], ["N", 1.0, 0.3333, 0.366], ["H", 0.3333, 1.0, 0.3441], ["H", 0.1667, 0.1667, 0.3441], ["H", 0.3333, 0.5, 0.3441], ["H", 0.5, 0.8333, 0.3441], ["H", 0.6667, 0.6667, 0.3441], ["H", 0.6667, 0.1667, 0.3441], ["H", 0.8333, 0.5, 0.3441], ["H", 0.0, 0.8333, 0.3441], ["H", 1.0, 0.3333, 0.3441], ["Ga", 0.9998, 0.4955, 0.9984], ["Ga", 0.1598, 0.8284, 0.9981], ["Ga", 0.9971, 0.9967, 0.9996], ["Ga", 0.158, 0.3226, 0.9994], ["Ga", 0.3316, 0.661, 0.0009], ["Ga", 0.3341, 0.1613, 0.9973], ["Ga", 0.4985, 0.4956, 0.0001], ["Ga", 0.6633, 0.8307, 0.9995], ["Ga", 0.4981, 0.9945, 0.0002], ["Ga", 0.6653, 0.3292, 0.0019], ["Ga", 0.8303, 0.6634, 0.0024], ["Ga", 0.8272, 0.1684, 0.0048], ["N", 0.1649, 0.6641, 0.0124], ["N", 0.3288, 0.9935, 0.0123], ["N", 0.1675, 0.161, 0.0127], ["N", 0.328, 0.4897, 0.0131], ["N", 0.4972, 0.8287, 0.0144], ["N", 0.496, 0.3289, 0.0136], ["N", 0.6632, 0.6642, 0.0142], ["N", 0.8302, 0.999, 0.0133], ["N", 0.657, 0.1621, 0.0162], ["N", 0.8354, 0.4975, 0.0138], ["N", 0.9969, 0.8305, 0.0146], ["N", 0.0008, 0.3338, 0.0152], ["Ga", 0.1661, 0.6667, 0.0549], ["Ga", 0.3324, 0.9992, 0.0547], ["Ga", 0.1675, 0.1661, 0.0549], ["Ga", 0.3324, 0.498, 0.0553], ["Ga", 0.4999, 0.8332, 0.0558], ["Ga", 0.4985, 0.3324, 0.0555], ["Ga", 0.6659, 0.6666, 0.0559], ["Ga", 0.833, 0.9989, 0.0557], ["Ga", 0.6644, 0.1659, 0.0571], ["Ga", 0.8345, 0.4998, 0.0558], ["Ga", 0.0004, 0.8334, 0.0559], ["Ga", 0.0015, 0.3349, 0.0563], ["N", 0.0, 0.5, 0.0696], ["N", 0.1667, 0.8333, 0.0696], ["N", 0.0, 0.0, 0.0696], ["N", 0.1667, 0.3333, 0.0696], ["N", 0.3333, 0.6667, 0.0696], ["N", 0.3333, 0.1667, 0.0696], ["N", 0.5, 0.5, 0.0696], ["N", 0.6667, 0.8333, 0.0696], ["N", 0.5, 0.0, 0.0696], ["N", 0.6667, 0.3333, 0.0696], ["N", 0.8333, 0.6667, 0.0696], ["N", 0.8333, 0.1667, 0.0696], ["Ga", 0.0, 0.5, 0.1116], ["Ga", 0.1667, 0.8333, 0.1116], ["Ga", 0.0, 0.0, 0.1116], ["Ga", 0.1667, 0.3333, 0.1116], ["Ga", 0.3333, 0.6667, 0.1116], ["Ga", 0.3333, 0.1667, 0.1116], ["Ga", 0.5, 0.5, 0.1116], ["Ga", 0.6667, 0.8333, 0.1116], ["Ga", 0.5, 0.0, 0.1116], ["Ga", 0.6667, 0.3333, 0.1116], ["Ga", 0.8333, 0.6667, 0.1116], ["Ga", 0.8333, 0.1667, 0.1116], ["N", 0.1667, 0.6667, 0.1254], ["N", 0.3333, 1.0, 0.1254], ["N", 0.1667, 0.1667, 0.1254], ["N", 0.3333, 0.5, 0.1254], ["N", 0.5, 0.8333, 0.1254], ["N", 0.5, 0.3333, 0.1254], ["N", 0.6667, 0.6667, 0.1254], ["N", 0.8333, 1.0, 0.1254], ["N", 0.6667, 0.1667, 0.1254], ["N", 0.8333, 0.5, 0.1254], ["N", 0.0, 0.8333, 0.1254], ["N", 1.0, 0.3333, 0.1254], ["Ga", 0.1667, 0.6667, 0.1675], ["Ga", 0.3333, 1.0, 0.1675], ["Ga", 0.1667, 0.1667, 0.1675], ["Ga", 0.3333, 0.5, 0.1675], ["Ga", 0.5, 0.8333, 0.1675], ["Ga", 0.5, 0.3333, 0.1675], ["Ga", 0.6667, 0.6667, 0.1675], ["Ga", 0.8333, 1.0, 0.1675], ["Ga", 0.6667, 0.1667, 0.1675], ["Ga", 0.8333, 0.5, 0.1675], ["Ga", 0.0, 0.8333, 0.1675], ["Ga", 1.0, 0.3333, 0.1675], ["N", 0.0, 0.5, 0.1812], ["N", 0.1667, 0.8333, 0.1812], ["N", 0.0, 0.0, 0.1812], ["N", 0.1667, 0.3333, 0.1812], ["N", 0.3333, 0.6667, 0.1812], ["N", 0.3333, 0.1667, 0.1812], ["N", 0.5, 0.5, 0.1812], ["N", 0.6667, 0.8333, 0.1812], ["N", 0.5, 0.0, 0.1812], ["N", 0.6667, 0.3333, 0.1812], ["N", 0.8333, 0.6667, 0.1812], ["N", 0.8333, 0.1667, 0.1812], ["Ga", 0.0, 0.5, 0.2233], ["Ga", 0.1667, 0.8333, 0.2233], ["Ga", 0.0, 0.0, 0.2233], ["Ga", 0.1667, 0.3333, 0.2233], ["Ga", 0.3333, 0.6667, 0.2233], ["Ga", 0.3333, 0.1667, 0.2233], ["Ga", 0.5, 0.5, 0.2233], ["Ga", 0.6667, 0.8333, 0.2233], ["Ga", 0.5, 0.0, 0.2233], ["Ga", 0.6667, 0.3333, 0.2233], ["Ga", 0.8333, 0.6667, 0.2233], ["Ga", 0.8333, 0.1667, 0.2233], ["N", 0.1667, 0.6667, 0.237], ["N", 0.3333, 1.0, 0.237], ["N", 0.1667, 0.1667, 0.237], ["N", 0.3333, 0.5, 0.237], ["N", 0.5, 0.8333, 0.237], ["N", 0.5, 0.3333, 0.237], ["N", 0.6667, 0.6667, 0.237], ["N", 0.8333, 1.0, 0.237], ["N", 0.6667, 0.1667, 0.237], ["N", 0.8333, 0.5, 0.237], ["N", 0.0, 0.8333, 0.237], ["N", 1.0, 0.3333, 0.237], ["H", 0.3333, 1.0, 0.259], ["H", 0.1667, 0.1667, 0.259], ["H", 0.3333, 0.5, 0.259], ["H", 0.5, 0.8333, 0.259], ["H", 0.6667, 0.6667, 0.259], ["H", 0.6667, 0.1667, 0.259], ["H", 0.8333, 0.5, 0.259], ["H", 0.0, 0.8333, 0.259], ["H", 1.0, 0.3333, 0.259], ["O", 0.1217, 0.7999, 0.8472], ["Ta", 0.4962, 0.6615, 0.9391], ["O", 0.543, 0.3569, 0.913], ["O", 0.8431, 0.4953, 0.7536], ["Ta", 0.6878, 0.4971, 0.9367], ["O", 0.8269, 0.6678, 0.962], ["O", 0.5276, 0.5194, 0.9598], ["Ge", 0.0387, 0.0726, 0.8006], ["O", 0.542, 0.5528, 0.6434], ["O", 0.8631, 0.7676, 0.7474], ["O", 0.6593, 0.6465, 0.9157], ["O", 0.914, 0.6276, 0.6785], ["Ge", 0.7368, 0.795, 0.7324], ["O", 0.9195, 0.2011, 0.852], ["Ta", 0.2803, 0.9599, 0.8594], ["O", 0.8379, 0.6633, 0.8566], ["O", 0.7861, 0.2136, 0.752], ["Ta", 0.4337, 0.7232, 0.7717], ["O", 0.8135, 0.9762, 0.7304], ["O", 0.983, 0.9591, 0.6399], ["O", 0.2186, 0.4812, 0.8377], ["O", 0.9763, 0.3594, 0.9091], ["Ta", 0.9581, 0.2306, 0.6722], ["Ta", 0.4235, 0.5937, 0.8454], ["O", 0.9592, 0.3689, 0.7952], ["O", 0.9397, 0.9628, 0.8293], ["O", 0.5839, 0.1239, 0.9126], ["Ge", 0.6346, 0.9643, 0.664], ["O", 0.098, 0.7406, 0.7392], ["O", 0.295, 0.5157, 0.7539], ["O", 0.1264, 0.9001, 0.6927], ["Ge", 0.0125, 0.5245, 0.9226], ["O", 0.8668, 0.3364, 0.6798], ["O", 0.3287, 0.2816, 0.7346], ["O", 0.4564, 0.6334, 0.8069], ["Ta", 0.5367, 0.6689, 0.6725], ["O", 0.5165, 0.8348, 0.9155], ["O", 0.3764, 0.7249, 0.8592], ["O", 0.8525, 0.524, 0.9176], ["O", 0.055, 0.2436, 0.7416], ["Ge", 0.5758, 0.0124, 0.8168], ["O", 0.1595, 0.0711, 0.7776], ["O", 0.3724, 0.5918, 0.9061], ["O", 0.0803, 0.1493, 0.6838], ["O", 0.1175, 0.8072, 0.959], ["O", 0.5837, 0.7187, 0.7519], ["Ge", 0.8783, 0.126, 0.7519], ["Ge", 0.0974, 0.7434, 0.6753], ["O", 0.6825, 0.7075, 0.6984], ["Ge", 0.8612, 0.4677, 0.6606], ["O", 0.356, 0.1585, 0.9577], ["Ge", 0.9777, 0.8243, 0.9463], ["Ta", 0.9442, 0.6285, 0.8304], ["O", 0.9393, 0.8068, 0.9099], ["O", 0.6367, 0.8212, 0.9602], ["O", 0.2901, 0.1462, 0.6439], ["O", 0.1115, 0.3979, 0.6963], ["Ta", 0.7561, 0.333, 0.7793], ["O", 0.0109, 0.53, 0.6385], ["Ge", 0.2975, 0.2663, 0.8308], ["Ge", 0.2222, 0.5329, 0.6691], ["O", 0.3958, 0.405, 0.8531], ["Ta", 0.4417, 0.1656, 0.9224], ["O", 0.3928, 0.29, 0.7992], ["Ge", 0.3383, 0.7343, 0.8957], ["Ge", 0.9417, 0.6739, 0.7587], ["O", 0.6752, 0.1871, 0.8084], ["Ta", 0.3667, 0.1876, 0.7652], ["O", 0.6602, 0.838, 0.6427], ["O", 0.6085, 0.6817, 0.8618], ["O", 0.9776, 0.9683, 0.9608], ["O", 0.0927, 0.2642, 0.9617], ["O", 0.5232, 0.8278, 0.6862], ["O", 0.7058, 0.3998, 0.6417], ["O", 0.1465, 0.3773, 0.6451], ["O", 0.9932, 0.727, 0.7945], ["O", 0.2685, 0.7334, 0.7866], ["O", 0.7944, 0.0648, 0.9271], ["Ta", 0.2288, 0.3807, 0.7274], ["O", 0.2404, 0.0963, 0.8414], ["O", 0.1334, 0.2438, 0.8171], ["O", 0.3639, 0.5297, 0.692], ["O", 0.8105, 0.2252, 0.9685], ["O", 0.6664, 0.3675, 0.9635], ["O", 0.9008, 0.1746, 0.6351], ["O", 0.3516, 0.638, 0.9626], ["O", 0.5124, 0.0031, 0.9612], ["Ta", 0.7783, 0.7501, 0.8838], ["O", 0.5498, 0.9076, 0.7869], ["O", 0.5602, 0.0363, 0.6424], ["O", 0.8271, 0.9367, 0.8802], ["O", 0.4236, 0.9925, 0.8333], ["O", 0.3834, 0.7928, 0.7378], ["O", 0.3555, 0.6502, 0.6438], ["O", 0.5672, 0.2737, 0.7648], ["O", 0.8918, 0.0724, 0.7862], ["O", 0.6615, 0.9588, 0.8407], ["O", 0.7967, 0.4741, 0.8098], ["Ge", 0.8364, 0.0206, 0.8478], ["O", 0.3379, 0.8944, 0.8915], ["Ta", 0.0309, 0.3679, 0.8305], ["Ta", 0.9379, 0.2414, 0.9415], ["Ta", 0.1307, 0.0297, 0.665], ["O", 0.158, 0.6558, 0.9069], ["O", 0.191, 0.6626, 0.6848], ["O", 0.9906, 0.5019, 0.8474], ["O", 0.786, 0.072, 0.6833], ["Ge", 0.6133, 0.0019, 0.9322], ["O", 0.3388, 0.0072, 0.7575], ["Ge", 0.2617, 0.8238, 0.7557], ["O", 0.3122, 0.0987, 0.8936], ["O", 0.0156, 0.4735, 0.9586], ["O", 0.1538, 0.8444, 0.6428]]}, "definitions": "The barrier for holes is the channel's valence edge less the insulator's, and that for electrons is the insulator's conduction edge less the channel's. By our own rule, the glass's valence edge passes over one filled level for every 20 anions, which in oxides usually puts it 0.2 to 0.7 eV under the highest, and with nitrogen can put it further. Its conduction edge passes over up to as many empty levels that are spread over fewer than ten atoms.", "run_times": ["r²SCAN and HSE06 on the channel's crystal (4 atoms): 11 s on 16 vCPUs (Intel Xeon).", "melt, quench and vibrations of the glass with PET-MAD, 6 runs (104 atoms): 2,083 to 2,254 s each on 4 vCPUs (AMD EPYC).", "r²SCAN relaxation of the glass in the DFT code, 6 runs (104 atoms): 156 to 1,776 s each on 16 vCPUs (AMD EPYC, Intel Xeon).", "levels of the glass in the DFT code, once with HSE06 and twice with dielectric-dependent PBE0, 6 runs (104 atoms): 282 to 1,200 s each on 16 vCPUs (AMD EPYC, Intel Xeon).", "melt and quench of the insulator on the channel with PET-MAD, 10 runs (281 atoms): 874 to 1,726 s each on 16 vCPUs (AMD EPYC, Intel Xeon).", "r²SCAN relaxation of the stack in the DFT code, 10 runs (371 atoms): 359 to 743 s each on 16 vCPUs (AMD EPYC, Intel Xeon)."]}